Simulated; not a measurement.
{"what": "The passage of one W atom through monolayer 1H-WS₂ with two neighbouring empty S columns.", "series": ["Metals through monolayer 1H-WS₂ with two neighbouring empty S columns (the metal changes)", "W through openings in monolayer 1H-WS₂ (the opening changes)"], "method": "Plane-wave PAW DFT in our DFT code, with a smooth cutoff about 330 eV, Gaussian smearing of 0.01 eV, a dipole correction and a search for lower electronic states at each minimum and top. Structures, and every value that names no other method, are from r²SCAN+rVV10 on Γ alone, at its own lattice constant. The values of HSE06+rVV10, rev-vdW-DF2, RPBE are single points at those structures, and not their own minima or saddles. HSE06's rVV10 has our DFT code's own fitted damping. RPBE has no dispersion. Each value under energies includes the change that r²SCAN+rVV10 gave on a Γ-centred 3×3 k-mesh. The periodic cell is neutral, with one guest, and the sheet free-standing, with no substrate, metal film or field. Energies are static, with no zero-point or thermal terms, and with collinear spin and no spin–orbit coupling.", "search": "The learned potential PET-MAD-S 1.6 proposed the structures: it dropped the atom on up to ten spots of each face (or of one, where they're alike) and put it at 16 random places in the sheet, all within 3.0 Å of the defect's middle, and relaxed 13 ways through, of which 3 had their minima relaxed in DFT. The minima and tops given here were then relaxed in r²SCAN+rVV10, with every atom free and the cell fixed, the tops by a climbing elastic band. The atom was also dropped into the widest channel in r²SCAN+rVV10 itself. The path is the lowest over all those hops, which may be joined through copies by symmetry. Hops that looked far lower than the highest weren't climbed. No path was tried on which the atom stays behind in place of one of the sheet's, so a lower route may exist. The landings and the path were chosen on the coarser k-mesh. In choosing the deepest minimum, three more within 0.15 eV of the lowest were also compared on the finer one.", "lab_check": "The barriers are unchecked, as we found no measured one for a metal's passage through a known opening. Against related measurements, mostly on supported sheets or bulk crystals, r²SCAN+rVV10 missed two of our marks. Taking a top under the free atom's energy plus 0.3 eV as passable, it gave 4 of 5 reported outcomes (3 of them inferred with DFT's help), but not the only one that was blocked, Au at bilayer silica. For K on graphene it gave a binding 46% (0.46 eV) stronger, and a height just over 7% lower, than those on graphite, against marks of 25% and 7%. It met our marks on 6 bond lengths in graphene's holes (1.2% off on average; 4 are EXAFS fits of N-doped carbon powders) and on adatoms' sites and magnetism (5 of 6 right, but not Co's site).", "known_errors": "The search can miss a lower path or minimum. A second one, with other random starts and twice the effort, moved 5 of 58 random cases' barriers by over 0.1 eV: one down by 0.4 eV (53%), and four up by 8 to 14%. Another learned potential led DFT to a barrier over 0.1 eV lower in 2 of 27 (by 4 to 5%), and to such a deeper minimum in 1 of 28 (by 7% of its binding). Cells about twice as large moved 10 barriers by 0.05 eV on average (1.5% of their mean, but 45% of the smallest), and their binding energies by up to 7%, though the cases that depend most on the k-mesh weren't among them. In 4 cases VASP, on the same structures, differed by up to 0.02 eV in the barrier (at most 8%) and up to 0.13 eV in the binding energy (29% of that one).", "definitions": "A minimum counts if the guest has pulled none of the sheet's atoms from its place and lies within 3.8 Å of the defect's axis, or else only where no other was found. A landing is the lowest such one that an atom dropped from that side relaxed into, which can lie within the sheet, or at which the proposed paths stopped at over 2.1 Å from the middle on that side, if the way from there has the same top. A barrier is the path's top over that landing, so it leaves out the energy to get away again afterwards. The binding energy is the free atom's and the empty sheet's, less that of the deepest minimum that counts, which needn't lie on the path. A height is over the sheet's middle plane, as that lies about the atom. The solid metal is bcc W.", "empty_sheet": {"cell": "W27S50", "unstrained_lattice_constant_A": 3.17, "faces_are_alike": true, "widest_straight_channel_radius_to_the_nuclei_A": 1.65, "cell_moment_muB": {"r²SCAN+rVV10": 0.0, "HSE06+rVV10": 0.0, "rev-vdW-DF2": 0.0, "RPBE": 0.0}, "highest_filled_and_lowest_empty_level_from_the_upper_vacuum_eV": {"r²SCAN+rVV10": [-5.85, -5.03], "HSE06+rVV10": [-6.12, -4.89]}, "about": "This is the lowest form that was found from starts near the plain cut. One whose atoms have hopped to other sites could be lower.", "largest_move_as_the_opening_relaxed_A": 0.28}, "free_atom_moment_muB": {"r²SCAN+rVV10": 6.0, "HSE06+rVV10": 6.0, "rev-vdW-DF2": 6.0, "RPBE": 6.0}, "outcome": "In r²SCAN+rVV10 the opening holds the atom 4.3 eV more tightly than the perfect sheet does, so getting away costs more than passing.", "energies": {"barrier_from_above_eV": {"r²SCAN+rVV10": 2.07, "HSE06+rVV10": 2.05, "rev-vdW-DF2": 2.21, "RPBE": 2.23}, "binding_energy_eV": {"r²SCAN+rVV10": 5.73, "HSE06+rVV10": 5.89, "rev-vdW-DF2": 6.21, "RPBE": 4.92}, "top_over_the_free_atom_eV": {"r²SCAN+rVV10": -3.66, "HSE06+rVV10": -3.85, "rev-vdW-DF2": -4.0, "RPBE": -2.69}, "deepest_minimum_over_the_solid_metal_eV": {"r²SCAN+rVV10": 2.63}, "top_over_the_solid_metal_eV": {"r²SCAN+rVV10": 4.7}, "deepest_minimum_over_an_adatom_on_the_perfect_sheet_eV": {"r²SCAN+rVV10": -4.3, "HSE06+rVV10": -4.54, "rev-vdW-DF2": -4.58, "RPBE": -4.11}, "top_over_an_adatom_on_the_perfect_sheet_eV": {"r²SCAN+rVV10": -2.24, "HSE06+rVV10": -2.49, "rev-vdW-DF2": -2.38, "RPBE": -1.87}}, "agreement": {"barrier_from_above": "The 4 functionals span 0.18 eV (9% of r²SCAN+rVV10's value), and agree on the sign.", "binding_energy": "The 4 functionals span 1.29 eV (23% of r²SCAN+rVV10's value), and agree on the sign.", "top_over_the_free_atom": "The 4 functionals span 1.31 eV (36% of r²SCAN+rVV10's value), and agree on the sign."}, "rates": {"about": "log₁₀ of the passages a second of an atom at the upper landing, by Arrhenius's law with an assumed, and not calculated, attempt frequency of 10¹³ per second. It leaves out getting away on the far side, and the atom's leaving by easier ways.", "at_100_C": {"r²SCAN+rVV10": -15.0, "HSE06+rVV10": -14.7, "rev-vdW-DF2": -16.8, "RPBE": -17.1, "spread_in_decades": 2.4}, "at_400_C": {"r²SCAN+rVV10": -2.5, "HSE06+rVV10": -2.3, "rev-vdW-DF2": -3.5, "RPBE": -3.7, "spread_in_decades": 1.3}}, "landing_from_above": {"height_A": 1.46, "nearest_neighbours_A": {"W": [2.45, 2.45, 2.63, 3.17], "S": [2.55, 2.75]}, "guest_hirshfeld_moment_muB": 0.0, "guest_bader_charge_e": 0.35, "sheet_bonds_opened": ["W–W from 2.84 to 3.56 Å"], "largest_move_of_a_sheet_atom_A": 0.6, "cell_moment_muB": {"r²SCAN+rVV10": 0.0, "HSE06+rVV10": 0.0, "rev-vdW-DF2": 0.0, "RPBE": 0.0}, "highest_filled_and_lowest_empty_level_from_the_upper_vacuum_eV": {"r²SCAN+rVV10": [-5.26, -4.45], "HSE06+rVV10": [-5.49, -4.33]}}, "top_of_the_path": {"height_A": -0.45, "nearest_neighbours_A": {"S": [2.43, 2.44, 2.51, 2.64], "W": [2.45, 2.63, 2.66, 2.81]}, "guest_hirshfeld_moment_muB": 0.01, "guest_bader_charge_e": 0.82, "sheet_bonds_opened": ["W–W from 2.84 to 4.30 Å", "S–W from 2.31 to 2.93 Å", "S–W from 2.51 to 4.00 Å"], "sheet_bonds_made": ["S–W from 3.65 to 2.51 Å", "S–W from 3.93 to 2.45 Å"], "largest_move_of_a_sheet_atom_A": 1.87, "cell_moment_muB": {"r²SCAN+rVV10": 0.0, "HSE06+rVV10": 0.0, "rev-vdW-DF2": 0.0, "RPBE": 0.0}, "highest_filled_and_lowest_empty_level_from_the_upper_vacuum_eV": {"r²SCAN+rVV10": [-5.56, -5.19], "HSE06+rVV10": [-5.86, -5.08]}, "energy_of_bending_the_sheet_alone_eV": 5.22}, "path": {"about": "From above to below, in r²SCAN+rVV10, without the finer mesh. Energies count from the landing from above, and the images' include the smearing's entropy.", "steps": [{"minimum_eV": 0.0, "height_A": 1.46, "nearest_neighbours_A": {"W": [2.45, 2.45, 2.63, 3.17], "S": [2.55, 2.75]}}, {"hop": "not climbed, as it looked far lower than the highest"}, {"minimum_eV": 0.0, "height_A": 0.43, "nearest_neighbours_A": {"S": [2.36, 2.38], "W": [2.45, 2.59, 2.72, 2.94, 3.32]}}, {"hop": "climbed", "top_eV": 0.29, "images_height_A": [0.43, 0.34, 0.12, 0.07, -0.03], "images_eV": [0.0, 0.2, 0.29, 0.23, 0.12], "images_cell_moment_muB": [0, 0, 0, 0, 0]}, {"minimum_eV": 0.12, "height_A": -0.03, "nearest_neighbours_A": {"S": [2.37, 2.48, 2.63], "W": [2.46, 2.63, 2.67, 3.01, 3.17, 3.43]}}, {"hop": "climbed", "top_eV": 1.98, "images_height_A": [-0.03, -0.06, -0.45, -1.02, -1.55, -1.49, -1.16, -1.46], "images_eV": [0.12, 0.75, 1.99, 1.99, 0.17, 0.26, 1.09, 0.0], "images_cell_moment_muB": [0, 0, 0, 0, 0, 0, 0, 0], "its_dips_relaxed": [{"minimum_eV": 0.12, "height_A": -1.56, "nearest_neighbours_A": {"S": [2.39, 2.44, 2.57], "W": [2.46, 2.51, 2.72, 3.22]}}]}, {"minimum_eV": 0.0, "height_A": -1.46, "nearest_neighbours_A": {"W": [2.45, 2.45, 2.63, 3.17], "S": [2.55, 2.75]}}], "crosses_this_far_from_the_axis_A": 0.9, "higher_paths_tops_eV": [2.02, 2.02]}, "structures": {"about": "Cartesian positions in Å, from r²SCAN+rVV10, of the guest and of 24 of the sheet's atoms about its way.", "cell": [[14.265, 8.236, 0.0], [-14.265, 8.236, 0.0], [0.0, 0.0, 17.0]], "empty": ["W 2.15 -0.56 0.00", "S 3.81 -1.35 1.55", "S 3.81 -1.35 -1.55", "S -3.83 1.38 1.56", "S -3.83 1.38 -1.56", "W -0.69 -0.40 0.00", "W -2.21 2.18 0.00", "S -2.34 4.01 1.55", "S -2.34 4.01 -1.55", "W 0.59 2.14 0.00", "S 2.17 1.25 1.56", "S 2.17 1.25 -1.56", "W -0.79 4.97 0.00", "S 0.74 3.97 1.55", "S 0.74 3.97 -1.55", "W 3.87 2.24 0.00", "W -2.27 -3.11 0.00", "S -0.72 -4.00 1.56", "S -0.72 -4.00 -1.56", "W 0.79 -3.00 0.00", "S -5.47 -1.34 1.55", "W -3.83 -0.41 0.00", "S -2.14 -1.23 1.59", "S -2.14 -1.23 -1.59"], "landing_from_above": ["W -0.43 0.85 1.42", "W 2.12 -0.43 0.03", "S 3.77 -1.34 1.56", "S 3.78 -1.33 -1.51", "S -3.81 1.34 1.60", "S -3.79 1.38 -1.51", "W -0.55 -0.91 -0.27", "W -2.21 2.26 0.09", "S -2.32 4.09 1.59", "S -2.32 4.07 -1.54", "W 0.76 2.40 -0.05", "S 2.07 1.28 1.70", "S 2.24 1.31 -1.58", "W -0.77 5.05 -0.01", "S 0.81 4.15 1.54", "S 0.76 4.19 -1.65", "W 3.85 2.28 0.03", "W -2.35 -3.22 -0.07", "S -0.78 -4.11 1.54", "S -0.76 -4.12 -1.62", "W 0.71 -3.16 -0.03", "S -5.45 -1.36 1.56", "W -3.82 -0.46 0.00", "S -2.08 -1.35 1.49", "S -2.32 -1.38 -1.75"], "top_of_the_path": ["W -1.39 0.59 -0.69", "W 2.12 -0.87 -0.11", "S 3.77 -1.41 1.56", "S 3.84 -1.39 -1.58", "S -3.81 1.38 1.52", "S -3.58 1.43 -1.60", "W -0.12 -1.67 -1.24", "W -2.32 2.70 0.13", "S -2.38 4.35 1.78", "S -2.39 4.35 -1.51", "W 0.38 2.42 0.01", "S 2.01 1.16 1.28", "S 0.77 0.61 -1.81", "W -0.81 5.16 0.10", "S 0.69 4.08 1.67", "S 0.72 4.12 -1.52", "W 3.85 2.26 0.13", "W -2.32 -3.16 -0.21", "S -0.73 -3.98 1.49", "S -0.64 -4.02 -1.71", "W 1.08 -3.36 0.03", "S -5.43 -1.35 1.56", "W -3.94 -0.47 -0.13", "S -1.90 -1.08 1.00", "S -2.51 -1.43 -1.97"]}, "run_times": ["relaxation with r²SCAN+rVV10 in our DFT code (3 atoms): 5 s on 8 vCPUs (AMD EPYC).", "starting structures, relaxed by the learned potential PET-MAD-S 1.6 (77 atoms): 58 s on 4 vCPUs (AMD EPYC).", "r²SCAN+rVV10 relaxations in our DFT code, with searches for lower electronic states, 30 runs (77 to 78 atoms): 67 to 817 s each on 16 vCPUs (AMD EPYC, Intel Xeon).", "a search for resting places and paths, by the learned potential PET-MAD-S 1.6 (78 atoms): 1,928 s on 8 vCPUs (Intel Xeon).", "r²SCAN+rVV10 climbing elastic band in our DFT code, with a search for lower electronic states at its top, 6 runs (78 atoms): 343 to 3,319 s each on 16 vCPUs (AMD EPYC, Intel Xeon).", "single points in our DFT code, with searches for lower electronic states, by r²SCAN+rVV10, rev-vdW-DF2, RPBE, 7 runs (1 to 78 atoms): 25 to 1,244 s each on 16 vCPUs (AMD EPYC, Intel Xeon 6975P-C, Intel Xeon Platinum 8259CL).", "HSE06+rVV10 single point in our DFT code, started from r²SCAN+rVV10's, with searches for lower electronic states, 4 runs (1 to 78 atoms): 11 to 39 s each on one H200.", "single points in our DFT code, with searches for lower electronic states, by r²SCAN+rVV10 (77 atoms): 196 s on 16 vCPUs (AMD EPYC).", "r²SCAN+rVV10 relaxation of the solid metal in our DFT code (1 atoms): 11 s on 8 vCPUs (AMD EPYC)."]}